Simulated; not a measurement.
{"formula": "Ag14AuIn", "space_group": "Amm2", "property": "Mössbauer parameters", "of": {"nucleus": "197Au"}, "method": {"name": "r²SCAN", "program": "dft", "known_error": "Those of linear gold(I) were 11 to 38% too small, and those of square-planar gold(III) up to 1.9 mm/s off, most of all where the measured one is near zero."}, "notes": ["Spin–orbit coupling is left out, which can move the gradients at and beside Au and In. In our tests it moved some heavy elements' by next to nothing, and Bi's in Bi₂Se₃ by over half."], "values": {"sites": {"Au": {"isomer_shift_mm_per_s": null, "quadrupole_splitting_mm_per_s": -0.5, "Vzz_1e21_V_per_m2": -4.67, "asymmetry": 0.1, "Vzz_axis": "along c"}}}, "structure": {"cell": {"a": 9.54, "b": 5.805, "c": 10.147}, "sites": [["Ag", "2a", 0, 0, 0], ["Ag", "2a", 0, 0, 0.5004], ["Ag", "4c", 0.2464, 0, 0.1648], ["Ag", "4c", 0.2487, 0, 0.6657], ["Ag", "4d", 0, 0.2502, 0.2502], ["Ag", "4e", 0.5, 0.2492, 0.0807], ["Ag", "8f", 0.247, 0.2492, 0.9164], ["Au", "2b", 0.5, 0, 0.8315], ["In", "2b", 0.5, 0, 0.3302]], "relaxed_in": "r²SCAN", "starting_structure": "a calculated one from the Alexandria database"}, "ground_state": {"method": "r²SCAN", "program": "dft", "energy_above_hull_meV_per_atom": 7, "magnetic_order": "none"}, "notes_on_the_results": {"notes": ["The parameters are for atoms at rest. Velocities are for the γ ray of 77.3 keV. The splitting has the sign of eQVzz, for the ground level's tabulated quadrupole moment Q of +547 mb (Stone, IAEA, INDC(NDS)-0833, 2021).", "At Au the isomer shift comes out as +1.42 mm/s.", "At Au, a coarser mesh of k-points changes the quadrupole splitting by 0.03 mm/s.", "By Löwdin's projections in the DFT code, Au's d orbitals hold 9.77 electrons, and dxy + dx²−y² − (dxz + dyz)/2 − dz² is −0.02, with z along the axis of Vzz. These counts move charge from anions to cations, so they compare only between sites with like neighbours, and to about 0.03 electron. A positive imbalance makes Vzz more positive, but uneven p orbitals, which aren't counted, often outweigh it.", "The isomer shift is against a source in Pt, from the density at the nucleus by a straight line that is fitted to the measured shifts of 12 sites. It misses those by nearly a fifth of their range, so the shift isn't given as a value."]}, "run_times": {"this_property": ["r²SCAN single point with electric field gradients (16 atoms, 847 k-points): 83 s on 16 vCPUs (Intel Xeon).", "r²SCAN single point with electric field gradients on a coarser k-mesh as a check (16 atoms, 400 k-points): 2.4 min on 4 vCPUs (Intel Xeon).", "r²SCAN single point (16 atoms, 864 k-points): 1.8 min on 16 vCPUs (Intel Xeon).", "Together these used 60 vCPU-minutes."]}}